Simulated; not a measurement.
{"fragment": "BO", "formula": "BO", "face": "RhAl(110)", "about": "Part of a survey of atoms and small clusters of C, B, Si and P, some with N or O, which a precursor or co-reactant might leave in the thermal atomic layer deposition of RhAl on itself. The slab was cut from the crystal at rev-vdW-DF2's lattice (a = 2.990 Å), and is 6.4 Å thick, with its lowest 50% of atoms held and Al and Rh outermost. In rev-vdW-DF2 it had the lowest surface energy of 8 endings of 5 low-index faces that aren't polar, each in its smallest cell, at chemical potentials midway between those of the film's equilibria with its two neighbouring solids. In rev-vdW-DF2's tests of this slab with Cl, CO and an adatom, a finer k-mesh than the energies' moved an energy of adsorption by up to 0.04 eV (2.3%), a wider cell (where the site was the same) by 0.009 eV (0.5%), and more held layers by 0.06 eV (3.7%), where the percentages are of those energies' mean size.", "method": "Plane-wave PAW DFT. rev-vdW-DF2 made the structures and vibrations, from starts that learned potentials proposed, and r²SCAN+rVV10, optB88-vdW and RPBE are single points on those structures. optB88-vdW is close kin to rev-vdW-DF2, so their agreement shows little, and RPBE has no dispersion, so it binds large fragments too weakly. A star marks what is adsorbed. Each fragment is alone in its cell on a clean face, where a film that grows is crowded and rough. Energies are electronic, with no zero-point energy unless they say so. The slab is Al32Rh32, with its lowest 32 atoms held, in a cell of 1.01 nm² by 22.5 Å, with a dipole correction. Its k-mesh is 2×2 shifted for structures and 3×3 for energies, which are extrapolated from a Gaussian smearing of 0.2 eV. Each energy had a search for lower electronic states. rev-vdW-DF2's also tested for a magnet, and the other methods have spin only where it found one. Free molecules and solids were relaxed in rev-vdW-DF2 too, in cells and meshes of their own, and each method has one cutoff for them and the slab. Atoms count as bonded within 1.22 times the sum of their covalent radii plus 0.1 Å, and hollows of different stacking aren't told apart. Wavenumbers are with the slab held still, so by the reduced mass the stretch of a bond to one of its atoms is too low, by up to about half where that atom is much the lighter.", "search": "The learned potential PET-MAD relaxed 40 starts, which were made by docking it at random sites. It then tried 16 changes to the lowest. Another learned potential relaxed 48 more starts. DFT relaxed 3 of the proposed structures.", "known_errors": ["Against 9 binding energies of H, O and small molecules on Ru, Rh and Ir, derived from measurements, the mean absolute error was 0.33 eV (29% of the mean size) in rev-vdW-DF2, 0.49 (43%) in r²SCAN+rVV10, 0.33 (29%) in optB88-vdW and 0.29 (25%) in RPBE. In rev-vdW-DF2, all of them were too strong. RPBE's error is mostly that of NH₃ and two alkanes, which it binds too weakly or not at all. In rev-vdW-DF2, 7 differences between them of over 0.2 eV (0.61 on average) were 25% off, and 100% had the right sign. So rev-vdW-DF2 missed our pass mark (0.2 eV and 25%, with differences under 50% off and 85% right in sign). Trends between faces are barely tested. No measured case had a halogen, a precursor or a large ligand, or was on Mo or a compound.", "No measured case had B, Si, P, a bare cluster or a C–C scission, and the error in an energy of formation grows with each atom.", "A random 75 early fragments were searched again, about three times as hard and from another seed. In rev-vdW-DF2 that found a state over 0.1 eV lower (3% of a mean formation energy) in 6 of them, by at most 0.8 eV. The larger ones among them had had about 50 to 65 starts on PET-MAD, where later ones have 112."], "formation_energy_eV": {"reaction": "BH3(g) + H2O(g) → BO* + 2.5 H2(g)", "rev-vdW-DF2": -2.12, "r²SCAN+rVV10": -2.12, "optB88-vdW": -2.1, "RPBE": -1.73, "range": "0.39 eV, 19% of their mean size (0.02 eV without RPBE)", "signs": "agree"}, "in_rev-vdW-DF2": {"bonded": "B to 2 Rh", "bonds_to_the_slab_Å": {"B1–Rh(s)": [2.04, 2.43]}, "own_bonds_Å": {"B1–O2": 1.24}, "bader_charge_e": -0.33, "bader_charges_e": {"B1": 1.06, "O2": -1.39}, "work_function_eV": {"clean": 5.05, "with_it": 5.73}, "d_band_centre_of_the_bonded_atoms_when_clean_eV": -1.61, "largest_move_of_a_slab_atom_Å": 0.1, "wavenumbers_cm-1": "52 70 217 281 348 1712", "poses_and_their_eV_above_it_on_the_structures_mesh": [["B to 1 Al and 2 Rh; O to 1 Al", -0.02], ["B to 2 Rh", 0.0]], "structure_Å": "B1 0.00 0.00 1.56; O2 0.39 0.55 2.60; Rh(s) -0.67 -0.94 -0.12; Rh(s) 1.01 1.42 -0.14"}, "run_times": ["a search for a fragment's poses with the learned potential PET-MAD (66 atoms): 145 s on 16 vCPUs (Intel Xeon).", "relaxations with a learned potential, and not DFT (66 atoms): 7 s on one shared H100.", "rev-vdW-DF2 relaxation of a slab, 4 runs (64 to 66 atoms): 21 to 58 s each on 16 vCPUs (AMD EPYC, Intel Xeon).", "rev-vdW-DF2 single point on a slab, with a search for lower electronic states, 4 runs (64 to 66 atoms): 12 to 143 s each on 16 vCPUs (AMD EPYC, Intel Xeon).", "r²SCAN+rVV10 single point on a slab, with a search for lower electronic states, 2 runs (64 to 66 atoms): 55 to 79 s each on 16 vCPUs (AMD EPYC).", "optB88-vdW single point on a slab, with a search for lower electronic states, 2 runs (64 to 66 atoms): 19 to 28 s each on 16 vCPUs (AMD EPYC).", "RPBE single point on a slab, with a search for lower electronic states, 2 runs (64 to 66 atoms): 16 to 18 s each on 16 vCPUs (AMD EPYC).", "rev-vdW-DF2 force constants of an adsorbate by finite differences in the DFT code (66 atoms): 133 s on 16 vCPUs (AMD EPYC)."]}